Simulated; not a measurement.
{"formula": "BaNiF5", "space_group": "P2_12_12_1", "property": "band gap and magnetic moments under pressure", "method": {"name": "r²SCAN+U (U = 2.4 eV on Ni), from cells of slightly less and more volume with the shape and atoms relaxed, at 0 K", "program": "dft", "known_error": "In our tests of r²SCAN on nine mostly stiff crystals without moments, the gap's dE/d ln V was on average 1.0 eV from the measured one and its dE/dP 7 meV per GPa, though a soft crystal's error per GPa can be many times that, and those tests say nothing of a magnet's slopes."}, "notes": ["The remaining notes are on the crystal's structure and ground state.", "In our tests on five chlorides and bromides, the gap in r²SCAN with a U was up to 1.5 eV too narrow. We have tested no fluoride, whose gap may be several eV too narrow.", "r²SCAN+U can choose the wrong magnetic order, or give one to a crystal that really has none."], "caution": "Some of these results are doubtful; see the notes after them.", "values": {"gap_slope_with_pressure_meV_per_GPa": -7.2, "gap_slope_with_log_volume_eV": 0.38, "least_direct_gap_slope_with_log_volume_eV": 0.21, "log_moment_slope_with_log_volume": 0.17, "hydrostatic_bulk_modulus_GPa": 53.2}, "structure": {"cell": {"a": 4.801, "b": 5.72, "c": 13.809}, "sites": [["Ba", "4a", 0.2295, 0.1433, 0.1599], ["Ni", "4a", 0.1562, 0.1313, 0.4166], ["F", "4a", 0.0055, 0.8983, 0.4859], ["F", "4a", 0.0451, 0.8737, -0.0009], ["F", "4a", 0.1402, 0.6343, 0.1645], ["F", "4a", 0.1892, 0.1038, 0.8269], ["F", "4a", 0.208, 0.6298, 0.844]], "relaxed_in": "r²SCAN+U (U = 2.4 eV on Ni)", "starting_structure": "a guess, made by putting other elements into another crystal's structure, and relaxing or resizing it with learned potentials"}, "ground_state": {"method": "r²SCAN+U", "program": "dft", "energy_above_hull_meV_per_atom": 0, "band_gap_eV": 1.35, "magnetic_order": "ferromagnetic"}, "notes_on_the_results": {"notes": ["With 2% less and more volume (steps of 0.02 in ln V), and the shape and atoms relaxed, in the same magnetic order, the pressure changes by +1.15 and −0.98 GPa, which is a bulk modulus of 53.2 GPa. Each 1% of volume changes a by 0.56%, b by 0.23% and c by 0.21%.", "The r²SCAN+U gap changes by −9 meV when squeezed and by +7 meV when stretched, so dE/d ln V is 0.38 eV and dE/dP is −7.2 meV per GPa.", "The least direct gap changes by −5 meV when squeezed and by +3 meV when stretched, so its dE/d ln V is 0.21 eV and its dE/dP is −4.0 meV per GPa.", "The integral of the spin density's size, which is 0.18 μB per atom, changes by −0.35% when squeezed and by +0.34% when stretched, so d ln m/d ln V is 0.17. The net moment doesn't change.", "A slope of under 1 eV in the volume is within the method's error, so even its sign is unsure."]}, "run_times": {"this_property": ["r²SCAN+U relaxation in a fixed cell, 8 runs (28 atoms, 100 k-points, spin-polarised): from 60 s (2 steps) to 2.4 min (7 steps) on 16 vCPUs (AMD EPYC), summing to 12 min.", "r²SCAN+U single point with band energies, 3 runs (28 atoms, 100 k-points, bands at 38 k-points, spin-polarised): 59 to 76 s each on 16 vCPUs (AMD EPYC), summing to 3.3 min.", "Together these used 4.2 vCPU-hours."]}}